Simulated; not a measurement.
{"formula": "RbLiNpSe3", "space_group": "Cmcm", "property": "magnetic ordering temperature, exchange couplings and magnons", "method": {"name": "r²SCAN+rVV10 fit to collinear orders' energies, with a classical Monte Carlo", "program": "The DFT code and UppASD 6.0.2", "known_error": "Our tests had too few crystals with such spins to give its error."}, "notes": ["These values belong to the calculated collinear order, which may well not be the real one, and another order would have others.", "The couplings are from the energies of collinear orders, with the relaxed crystal held. 12 runs were made, in cells of up to 24 atoms. The k-meshes have 32 to 81 points.", "The Curie–Weiss temperature is much rougher than an ordering temperature, and can have the wrong sign where couplings compete.", "With the same couplings, quantum spins S would have mean-field and Curie–Weiss temperatures (S + 1)/S times as large as these classical ones.", "The remaining notes are on the crystal's structure and ground state.", "A partly filled 5f shell has several states in r²SCAN, and a calculation can end in one that is up to 0.1 eV per atom above the lowest, with another gap and another ranking of the magnetic orders.", "The ground state's moments on neptunium are the spins alone, without the orbital moments that spin–orbit coupling brings. The real moments on neptunium, and their order, may be quite different, or they may vanish.", "r²SCAN puts the filled 5f levels of neptunium too high and the empty ones too low, so the real gap may be much wider than r²SCAN's.", "With spin–orbit coupling a gap in r²SCAN+rVV10 is usually too narrow, so it needn't be nearer the real one than the gap without.", "r²SCAN+rVV10 can choose the wrong magnetic order, or give one to a crystal that really has none."], "caution": "Some of these results are doubtful; see the notes after them.", "structure": {"cell": {"a": 4.231, "b": 14.527, "c": 10.908}, "sites": [["Rb", "4c", 0, 0.2592, 0.25], ["Li", "4c", 0, 0.5392, 0.25], ["Np", "4a", 0, 0, 0], ["Se", "4c", 0, 0.9458, 0.25], ["Se", "8f", 0, 0.3754, 0.5502]], "relaxed_in": "r²SCAN+rVV10", "starting_structure": "a calculated one from the Open Quantum Materials Database"}, "values": {"neel_temperature_K": null}, "ground_state": {"method": "r²SCAN+rVV10", "program": "dft", "energy_above_hull_meV_per_atom": 0, "magnetic_order": "antiferromagnetic", "kind_of_order_is_decided_in_this_method": false}, "notes_on_the_results": {"notes": ["Because of the f moments of Np, none of the figures below is given as a value.", "They are fitted to E = −Σ J e·e over pairs of unit vectors, so a positive J favours parallel spins. There are 4 couplings, out to 7.6 Å, which take in those of longer bonds. Of the couplings, 1 is too small to tell from none, and taken as none. The model lacks a coupling between spins two steps apart along a row of neighbours, at 8.5 Å, which no order in a merely doubled cell can show. The fit misses the energies by 0.08 meV per spin, where those energies span 9.4 meV per spin. The spins are Np 3.0 μB, by the orders' net moments. Spin–orbit coupling is left out, and the functional describes the f moments of Np badly, so what follows may be far from the truth.", "The chief couplings in meV, each with the first atom's number of such neighbours and how their spins lie: Np–Np +3.80 (2 at 4.23 Å, parallel), +0.40 (4 at 6.90 Å, parallel), −0.09 (4 at 7.57 Å, opposed).", "All of one atom's couplings add up to: Np +9.53 meV. In such a sum each counts as positive where it favours this order. In the model, parallel spins lie 0.34 meV per spin above this order, with the structure held.", "In the model this order is stable against every small turn, so no spiral, canting or other order lies lower. But the coupling that the model lacks, two steps along a row, can turn such an order into a spiral, and usually lowers the ordering temperature. So a spiral isn't ruled out for the crystal.", "In a classical Monte Carlo (UppASD) it orders at 19 K, against 37 K in mean field. In one direction its order has next to no stiffness, since its layers or chains are hardly coupled or since couplings cancel, and a lone layer or chain of such spins never quite orders. So the Monte Carlo's figure is only an estimate: the temperature at which the order spreads across the finite sample that was simulated, or across one of its layers. Whether and where the real crystal orders would depend on its anisotropy and on quantum fluctuations, which are left out. The Curie–Weiss temperature is +34 K for these classical spins.", "Magnons, by UppASD's linear spin-wave theory without anisotropy: their band is 12 meV wide, and long waves travel at 0.78 km/s in the fastest direction and 0.25 in the slowest.", "The remaining notes are on the crystal's structure and ground state.", "The magnetic order is undecided, since the lowest states are too close to rank with confidence.", "The ground state's band edges weren't searched for again with spin–orbit coupling, so its gap with that may be too wide."]}, "run_times": {"this_property": ["r²SCAN+rVV10 single point, 12 runs (spin-polarised): from 1.8 min (12 atoms, 81 k-points) to 13 min (24 atoms, 36 k-points) on 16 vCPUs, summing to 66 min.", "UppASD, classical Heisenberg Monte Carlo temperature scan with the model's ground state and spin waves (4 spins and 20 couplings per cell, supercells of some thousands of spins): 19 s on 16 vCPUs (AMD EPYC).", "Together these used 18 vCPU-hours."]}}